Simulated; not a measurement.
{"formula": "V12Pt3Al", "space_group": "Pmmm", "property": "magnetic moments under pressure", "method": {"name": "r²SCAN, from cells of slightly less and more volume with the shape and atoms relaxed, at 0 K", "program": "dft", "known_error": "In our tests of r²SCAN on three strongly magnetic metals, the net moment's fall with pressure was within 12% of the measured one in two of them, but three times too small in YFe₂, and in 29 crystals whose d ln m/d ln V was 1 or more, another meta-GGA found no magnetic order in half, and typically differed by a factor of two in the rest."}, "notes": ["The values leave out spin–orbit coupling."], "caution": "The crystal's structure or ground state is in some doubt; see the notes after the results.", "values": {"log_moment_slope_with_log_volume": null, "hydrostatic_bulk_modulus_GPa": 200}, "structure": {"cell": {"a": 4.769, "b": 4.782, "c": 9.579}, "sites": [["V", "2i", 0.2498, 0, 0], ["V", "2j", 0.2515, 0, 0.5], ["V", "2r", 0, 0.5, 0.1211], ["V", "2r", 0, 0.5, 0.3699], ["V", "4v", 0.5, 0.2491, 0.2525], ["Pt", "1f", 0.5, 0.5, 0], ["Pt", "2q", 0, 0, 0.2485], ["Al", "1h", 0.5, 0.5, 0.5]], "relaxed_in": "r²SCAN", "starting_structure": "a guess, made by putting other elements into another crystal's structure, and relaxing or resizing it with learned potentials"}, "ground_state": {"method": "r²SCAN", "program": "dft", "energy_above_hull_meV_per_atom": 22, "magnetic_order": "antiferromagnetic", "kind_of_order_is_decided_in_this_method": false}, "notes_on_the_results": {"notes": ["With 2% less and more volume (steps of 0.02 in ln V), and the shape and atoms relaxed, in the same magnetic order, the pressure changes by +4.32 and −3.67 GPa, which is a bulk modulus of 200 GPa. Each 1% of volume changes a by 0.34%, b by 0.34% and c by 0.32%.", "The moments are lost when squeezed, so no slope is given. From the squeezed cell to the stretched one, the integral of the spin density's size is 0.000, 0.182 and 0.326 μB per atom.", "The remaining notes are on the crystal's structure and ground state.", "The magnetic order is undecided, since the lowest states are too close to rank with confidence. DFT often gives a metal weak moments that the real one lacks, so this one's may not be real."]}, "run_times": {"this_property": ["r²SCAN relaxation in a fixed cell, 11 runs (16 atoms, 448 k-points, spin-polarised): from 3.0 min (2 steps) to 10 min (4 steps) on 16 vCPUs, summing to 70 min."]}}